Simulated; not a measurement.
{"conductor": "Ru2Al3 (Os2Al3 type)", "grain_boundary": "asymmetric 50° boundary (1 2 -5)/(-1 1 -4)", "series": ["Asymmetric high-angle grain boundaries in Ru2Al3 (Os2Al3 type)"], "method_of_the_energies": "Plane-wave PAW DFT in our DFT code, at 0 K, without vibrations or spin–orbit coupling. The periodic cell has 245 atoms, and two boundaries about 16 Å apart, which an inversion makes alike. r²SCAN relaxed its atoms (to 0.015 eV/Å, on a coarser mesh, and without the program's test for saddles) and its third vector. The energies are single points on a mesh of 18 k-points in the whole zone, in a single layer along the normal, with a Gaussian smearing of 0.15 eV extrapolated to none, and with the search for lower electronic states on. Those in PBEsol and RPBE are on r²SCAN's structures, scaled evenly to each method's own bulk volume. The plane waves fade out smoothly around 450 eV in r²SCAN, 450 eV in PBEsol and 450 eV in RPBE. The boundary's energy is the excess over the perfect crystal, strained as each grain is, on the same k-points in the plane, so that much of their error cancels.", "method_of_the_resistance": "Landauer transmission at zero bias between two semi-infinite perfect crystals, from plane-wave PAW DFT in our DFT code, in r²SCAN, PBEsol and LAK (the meta-GGA of Lebeda, Aschebrock and Kümmel), all on one structure. The junction's potential comes from a slab of 364 atoms, with about 15 Å or more of each crystal, k-points that span 38 Å or more, a Gaussian smearing of 0.1 eV and no search for lower electronic states. Each crystal's potential comes from a bulk run of its own. The plane waves fade out smoothly around 450 eV in r²SCAN, 360 eV in PBEsol and 570 eV in LAK. The conductance per area, G, is averaged over the electrons' energies at 300 K, with the atoms at rest, and is summed over 50 inequivalent k-points in r²SCAN, on a fixed mesh of 12×8. With G₁ and G₂ the perfect crystals' ballistic conductances, the specific resistance is 1/G − (1/G₁ + 1/G₂)/2, a formula that takes the arriving electrons' directions to be randomised. 1 fΩ m² is 10⁻¹⁵ Ω m². The junction is one boundary of the periodic cell, cut midway to the next on each side, and not relaxed again. The program's second, refined self-consistent run was left out.", "structure_found_by": "Learned potentials only proposed the structures. 4 independent searches, and one more from their best, made 15,073 trials on the learned NEP89 and PET-MAD-XS, many with annealing, that varied the grains' slide and the boundary's number of atoms, and exchanged unlike atoms, at the crystal's own composition. The learned PET-MAD ranked the best, and another learned potential annealed the lowest again. r²SCAN relaxed 16 candidates, and this is the lowest that ended soundly, as the relaxation's mesh ranked them. No larger repeat was tried, and the search kept the boundary to a layer about 10 Å thick.", "tests": "These tests began from our usual meshes, which have a single layer of k-points along the normal. We tested one randomly drawn high-angle boundary in each of nine conductors, in r²SCAN. Grains about 1.7 times as thick changed the energy by at most 3%. Outside MoSi2, they changed the resistance by 4% in Cu and by under 2% in the rest. In six, 18 Å of each crystal in place of 11, and a finer sum over k-points, each changed the resistance by under 1%. MoSi2's changed by 7% with a longer slab and by 2% with a finer sum. Searches twice as long, from other seeds, changed the energy by at most 1.9% for eight boundaries in elemental metals and eight in compounds, but two of their resistances by 5 and 9%. For one boundary each in CoAl, RhAl, IrAl, NiSi and NiSi2, 22 Å of each crystal in place of 15 changed the resistance by at most 0.4%, though a crystal's potential had strayed by up to 0.5 eV. On 15 ordered grain boundaries in 11 conductors, 25 Å of each crystal in the slab changed the resistance by at most 0.5%. As a second code, SIESTA with TBtrans repeated 21 of our smaller general boundaries and faults in PBEsol, on the same structures and by the same formula. Of those, 9 had guests, and all were drawn at random. Our DFT code's whole resistance differed from SIESTA's by a median 0.9%, and by at most 19%.", "lab_check": "We found no usable measurement of the resistance of a boundary or fault in such a compound. On elemental metals' clean boundaries this method missed its lab check, as in earlier studies, since real polycrystals resisted up to several times as much. These energies haven't been compared with measurements.", "geometry": {"chosen": "At random, from the boundaries with unlike planes on the two sides that fit a small periodic cell, are turned by over 15° and lie over 10° from a symmetric one. It stands for a general boundary, but isn't a draw from a real film's.", "lower grain": {"plane": "(1 2 -5)", "along_x": "[1 -3 -1]"}, "upper grain": {"plane": "(-1 1 -4)", "along_x": "[1 -3 -1]"}, "disorientation_deg": 50, "that_smallest_equivalent_rotation's_axis_from_the_boundary's_normal_deg": 21, "largest_strain_of_either_grain_in_the_plane_percent": 0.26, "r²SCAN_lattice_constants_A": [3.077, 3.077, 14.286]}, "doubts": ["Some of these results are doubtful; see the notes after them."], "energy_J_m2": {"r²SCAN": 1.82, "PBEsol": 1.73, "RPBE": 1.54}, "resistance": {"r²SCAN": {"specific_resistance_fOhm_m2": 2.97, "conductance_per_fOhm_m2": 0.1966, "perfect_crystal's_ballistic_conductance_per_fOhm_m2": {"lower grain": 0.477, "upper grain": 0.467}, "percent_of_channels_reflected": {"lower grain": 58.8, "upper grain": 57.9}, "percent_that_must_reflect_for_want_of_a_channel_at_the_same_wavevector_of_this_cell": {"lower grain": 6.0, "upper grain": 4.0}, "change_in_the_resistance_on_every_other_k_point_percent": -0.5}, "PBEsol": {"specific_resistance_fOhm_m2": 2.83, "conductance_per_fOhm_m2": 0.2033, "perfect_crystal's_ballistic_conductance_per_fOhm_m2": {"lower grain": 0.482, "upper grain": 0.473}, "percent_of_channels_reflected": {"lower grain": 57.8, "upper grain": 57.0}, "percent_that_must_reflect_for_want_of_a_channel_at_the_same_wavevector_of_this_cell": {"lower grain": 6.0, "upper grain": 4.0}, "change_in_the_resistance_on_every_other_k_point_percent": 1.0}, "LAK": {"specific_resistance_fOhm_m2": 3.17, "conductance_per_fOhm_m2": 0.1883, "perfect_crystal's_ballistic_conductance_per_fOhm_m2": {"lower grain": 0.473, "upper grain": 0.462}, "percent_of_channels_reflected": {"lower grain": 60.2, "upper grain": 59.2}, "percent_that_must_reflect_for_want_of_a_channel_at_the_same_wavevector_of_this_cell": {"lower grain": 7.0, "upper grain": 5.0}, "change_in_the_resistance_on_every_other_k_point_percent": -1.4}}, "its_range_across_methods_as_percent_of_their_mean": 11.5, "resistivity_that_one_such_boundary_across_a_line_every_10_nm_would_add_uOhm_cm": {"r²SCAN": 29.7, "PBEsol": 28.3, "LAK": 31.7}, "resistance_over_that_of_a_wall_that_scatters_every_electron_at_random": {"r²SCAN": 1.4, "PBEsol": 1.3, "LAK": 1.5}, "copper_by_the_same_methods": {"of": "the mean of six asymmetric high-angle grain boundaries", "specific_resistance_fOhm_m2": {"r²SCAN": 0.185, "PBEsol": 0.184, "LAK": 0.19}, "this_one's_over_that": {"r²SCAN": 16, "PBEsol": 15, "LAK": 17}}, "another_form_of_this_boundary": {"about": "In r²SCAN, the highest form on which one of the searches ended, as the relaxation's mesh ranked them.", "energy_J_m2": 1.85, "specific_resistance_fOhm_m2": 2.82}, "the_boundary": {"about": "In r²SCAN, against the perfect crystal with as many atoms. An atom is disturbed if its dozen or so nearest neighbours lie, as a root mean square, over 0.25 Å from their places on either side, where one of the wrong element counts as missing.", "repeat's_area_A2": 109.2, "excess_volume_A3_per_A2": 0.35, "disturbed_atoms_per_nm2": 43.1, "thickness_of_their_layer_A": 7.1, "change_in_pairs_within_2.94_A_per_nm2": {"Al–Al": 5.5, "Al–Ru": -17.4, "Ru–Ru": 6.4}, "shortest_distances_A": {"Al–Al": {"here": 2.52, "in_the_bulk": 2.7}, "Al–Ru": {"here": 2.29, "in_the_bulk": 2.51}, "Ru–Ru": {"here": 2.56, "in_the_bulk": 3.02}}, "roomiest_hole's_distance_to_its_atoms_A": {"here": 2.24, "in_the_bulk": 1.73}}, "structure": {"repeat_in_the_plane_A": [[8.6425, 0.0, 0.0], [3.2257, 12.6292, 0.0]], "lower_crystal": {"fills_the_heights_below_A": 0.0, "vectors_A": [[2.7084, -6.3146, 0.0], [8.6425, 0.0, 0.0], [0.5349, -2.7634, 1.2396]], "atoms_A": [["Al", 9.703, 5.327, 1.859], ["Al", 0.163, 1.194, -3.138], ["Al", 7.41, 4.333, 0.658], ["Ru", 2.535, 2.219, -1.894], ["Ru", 5.037, 3.308, -0.585]]}, "atoms_between_A": [["Ru", 6.828, 9.333, 0.576], ["Al", 10.923, 11.844, 0.578], ["Al", 4.99, 5.525, 0.581], ["Ru", 0.909, 3.006, 0.58], ["Al", 3.231, 1.783, 0.627], ["Al", 9.174, 8.1, 0.628], ["Al", 7.416, 4.323, 0.649], ["Ru", 5.559, 0.534, 0.65], ["Al", 4.702, 10.665, 0.66], ["Ru", 2.864, 6.858, 0.662], ["Ru", 7.373, 6.561, 1.8], ["Al", 5.531, 2.747, 1.816], ["Al", 2.83, 9.09, 1.828], ["Ru", 1.452, 0.245, 1.843], ["Al", 9.721, 5.33, 1.868], ["Al", 7.002, 11.642, 1.872], ["Al", 7.971, 1.56, 1.875], ["Al", 5.231, 7.885, 1.879], ["Ru", 3.413, 4.084, 1.92], ["Ru", 9.358, 10.412, 1.929], ["Al", 7.545, 8.921, 3.003], ["Al", 6.073, 0.002, 3.027], ["Ru", 7.905, 3.77, 3.035], ["Ru", 5.189, 10.116, 3.063], ["Al", 3.382, 6.325, 3.076], ["Al", 5.749, 5.094, 3.086], ["Al", 1.628, 2.585, 3.156], ["Ru", 9.911, 7.663, 3.181], ["Al", 3.065, 11.417, 3.182], ["Ru", 3.94, 1.331, 3.208], ["Al", 8.072, 6.039, 4.178], ["Ru", 5.724, 7.337, 4.266], ["Ru", 8.48, 1.042, 4.284], ["Al", 6.289, 2.308, 4.325], ["Al", 3.926, 3.58, 4.39], ["Ru", 7.723, 11.189, 4.392], ["Al", 5.39, 12.406, 4.397], ["Al", 3.634, 8.668, 4.403], ["Ru", 1.793, 4.913, 4.407], ["Al", 9.867, 9.84, 4.428], ["Ru", 8.09, 8.33, 5.402], ["Ru", 6.185, 4.516, 5.458], ["Al", 5.903, 9.709, 5.485], ["Al", 8.619, 3.337, 5.517], ["Al", 10.113, 12.217, 5.569], ["Al", 4.439, 0.736, 5.634], ["Al", 10.43, 7.228, 5.652], ["Ru", 3.543, 10.848, 5.666], ["Al", 4.169, 6.019, 5.682], ["Ru", 2.364, 2.152, 5.875], ["Al", 0.637, 0.488, 6.562], ["Ru", 8.66, 5.733, 6.562], ["Al", 8.237, 10.53, 6.664], ["Ru", 6.752, 1.761, 6.708], ["Al", 2.336, 4.542, 6.753], ["Al", 6.375, 6.853, 6.763], ["Ru", 4.26, 8.323, 6.913], ["Al", 4.572, 3.04, 7.076], ["Ru", 6.132, 11.838, 7.08], ["Al", 8.925, 8.171, 7.658], ["Al", 7.029, 4.342, 7.763], ["Al", 10.823, 10.257, 7.895], ["Ru", 4.744, 5.267, 8.108], ["Al", 4.979, 0.398, 8.234], ["Al", 6.516, 9.11, 8.32], ["Al", 8.475, 2.064, 8.452], ["Al", 9.623, 5.925, 8.632], ["Al", 2.369, 1.181, 8.754], ["Ru", 3.738, 12.092, 8.821], ["Ru", 2.653, 7.806, 8.84], ["Ru", 1.805, 3.608, 8.941], ["Ru", 8.431, 10.678, 9.073], ["Ru", 7.301, 6.593, 9.143], ["Ru", 6.138, 2.559, 9.246], ["Al", 4.238, 9.691, 9.476], ["Al", 3.192, 5.493, 9.877], ["Al", 6.921, 0.024, 9.982], ["Al", 6.164, 11.472, 10.007], ["Al", 5.1, 7.206, 10.1], ["Al", 8.977, 8.364, 10.194], ["Al", 7.939, 4.218, 10.201], ["Al", 3.938, 2.971, 10.241], ["Ru", 10.773, 10.194, 10.68], ["Ru", 8.697, 1.777, 10.812], ["Ru", 4.575, 0.589, 10.84], ["Ru", 6.602, 9.06, 10.875], ["Ru", 9.73, 5.984, 10.96], ["Ru", 5.539, 4.865, 10.982], ["Al", 3.778, 11.999, 11.35], ["Al", 2.719, 7.855, 11.425], ["Al", 1.627, 3.591, 11.513], ["Al", 8.425, 10.811, 11.764], ["Al", 6.3, 2.425, 11.83], ["Al", 7.31, 6.618, 11.843], ["Al", 2.382, 1.145, 12.055], ["Al", 4.526, 9.6, 12.197], ["Al", 3.435, 5.394, 12.388], ["Ru", 10.247, 12.589, 12.563], ["Ru", 9.155, 8.384, 12.657], ["Ru", 8.082, 4.18, 12.676], ["Ru", 6.099, 11.433, 12.742], ["Ru", 5.008, 7.252, 12.838], ["Ru", 3.926, 2.985, 12.842], ["Al", 10.746, 10.227, 13.213], ["Al", 8.624, 1.788, 13.282], ["Al", 9.64, 6.016, 13.412], ["Al", 4.658, 0.562, 13.568], ["Al", 6.81, 9.009, 13.631], ["Al", 5.734, 4.794, 13.664], ["Al", 3.995, 11.966, 14.049], ["Al", 2.898, 7.786, 14.126], ["Al", 1.819, 3.557, 14.146], ["Ru", 8.595, 10.768, 14.422], ["Ru", 6.439, 2.356, 14.432], ["Ru", 7.487, 6.584, 14.491], ["Ru", 2.334, 1.174, 14.696], ["Ru", 4.499, 9.609, 14.725], ["Ru", 3.406, 5.401, 14.818], ["Al", 10.184, 12.608, 15.034], ["Al", 8.014, 4.201, 15.148], ["Al", 9.093, 8.402, 15.16], ["Al", 6.278, 11.377, 15.489], ["Al", 4.115, 2.965, 15.533], ["Al", 5.178, 7.184, 15.577]], "upper_crystal": {"fills_the_heights_above_A": 15.742, "vectors_A": [[-1.0752, -4.2097, 0.0], [8.6425, 0.0, 0.0], [-1.6339, -1.8197, 1.8584]], "atoms_A": [["Al", 4.115, 2.965, 15.533], ["Al", -5.418, 5.439, 9.54], ["Al", 1.823, 3.561, 14.092], ["Ru", -3.048, 4.827, 11.03], ["Ru", -0.547, 4.173, 12.602]]}}, "notes_on_the_results": {"doubts": ["In r²SCAN another form, within 0.03 J/m² of this one, resists 5% less.", "In r²SCAN, PBEsol and LAK: a crystal's potential in the slab strays from its bulk's by over 0.15 eV somewhere, so the slab may be too short."]}, "run_times": ["r²SCAN relaxation of the bulk, in our DFT code (5 atoms): 13 s on one H100.", "r²SCAN relaxation of the two strained crystals, in our DFT code (5 atoms): 76 s on one H100.", "search for the boundary's low forms, on the learned potentials NEP89, PET-MAD-XS and PET-MAD, 5 runs: 6,019 to 6,142 s each on 32 vCPUs (AMD EPYC).", "anneals by molecular dynamics, and relaxations with a learned potential, and not DFT, 3 runs (240 to 265 atoms): 603 to 752 s each on one shared H100.", "r²SCAN relaxation of a form of the boundary, in our DFT code, 16 runs (240 to 265 atoms): 151 to 510 s each on 16 vCPUs (AMD EPYC, AMD EPYC 9755, Intel Xeon, Intel Xeon 6975P-C).", "r²SCAN single points of the grains' perfect crystals, in our DFT code, 2 runs (5 atoms): 12 to 122 s each on 16 vCPUs (AMD EPYC, Intel Xeon).", "r²SCAN single point of the bicrystal, in our DFT code, 2 runs (240 to 245 atoms): 2,372 to 2,728 s each on 32 vCPUs (AMD EPYC 9755, Intel Xeon).", "PBEsol relaxation of the bulk, in our DFT code (5 atoms): 146 s on 16 vCPUs (Intel Xeon).", "PBEsol single point of the bicrystal, in our DFT code (245 atoms): 2,001 s on 32 vCPUs (Intel Xeon).", "PBEsol single points of the grains' perfect crystals, in our DFT code (5 atoms): 55 s on 16 vCPUs (Intel Xeon 6975P-C).", "RPBE relaxation of the bulk, in our DFT code (5 atoms): 137 s on 16 vCPUs (Intel Xeon).", "RPBE single point of the bicrystal, in our DFT code (245 atoms): 830 s on 32 vCPUs (AMD EPYC).", "RPBE single points of the grains' perfect crystals, in our DFT code (5 atoms): 36 s on 16 vCPUs (AMD EPYC).", "r²SCAN transmission in our DFT code, 2 runs (364 to 365 atoms): 185 to 190 s each on one H100.", "PBEsol transmission in our DFT code (364 atoms): 178 s on one H100.", "LAK transmission in our DFT code (364 atoms): 246 s on one H100."]}